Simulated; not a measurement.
{"formula": "AgCdAlTe3", "space_group": "Cm", "property": "point defect", "of": {"defect": "Cd on Al's site"}, "method": {"name": "HSE06 supercell at one k-point, with the atoms held where r²SCAN+rVV10 left them after a search in PBEsol, and corrected for its size", "program": "VASP 6.6.1, with our DFT code for the band gap and the permittivities, and pydefect 0.10.1 for the correction"}, "notes": ["Charges from +1 to −1 were calculated, in a supercell of 48 atoms whose images lie 10.9 Å apart. There, at one mean-value k-point, away from Γ, VASP relaxed eight defect structures with PBEsol, and then, with r²SCAN+rVV10, the best at each charge that the defect held. A relaxation stops, often at its first step in the second functional, once it is predicted to gain under 4 meV more in the first or 8 meV in the second, and that gain is counted. One that runs out of steps may have up to 50 meV left. The size correction (after Kumagai and Oba) uses a static permittivity of 9.8 to 10.3 by axis.", "Only the nearest neighbours are listed, so longer bonds may be left out.", "The remaining notes are on the crystal's structure and ground state.", "r²SCAN+rVV10 puts Cu's and Ag's filled d levels too high, so such a compound's gap is typically 0.6 to 1.1 eV too narrow, and can close."], "caution": "Some of these results are doubtful; see the notes after them.", "structure": {"cell": {"a": 14.828, "b": 4.427, "c": 6.434, "beta": 115.74}, "sites": [["Ag", "2a", 0, 0, 0], ["Cd", "2a", 0.3283, 0, 0.3257], ["Al", "2a", 0.6595, 0, 0.6421], ["Te", "2a", 0.1602, 0, 0.8833], ["Te", "2a", 0.5014, 0, 0.2558], ["Te", "2a", 0.8242, 0, 0.5899]], "relaxed_in": "r²SCAN+rVV10", "starting_structure": "a calculated one, made by putting other elements into a structure from the Materials Project or the Crystallography Open Database and relaxing it with the learned potential PET-OMat"}, "values": {"host_band_gap_eV": 1.32, "stable_charges": [0, -1], "further_charges_may_be_stable": true, "transition_levels": [{"charges": "0/-1", "above_valence_band_eV": null, "below_conduction_band_eV": null}]}, "ground_state": {"method": "r²SCAN+rVV10", "program": "our DFT code", "energy_above_hull_meV_per_atom": 20, "magnetic_order": "none"}, "notes_on_the_results": {"notes": ["VASP then ran HSE06 on two of the defect's structures and on the perfect cell, with the atoms held. Those are the states that were stable in r²SCAN or might become so, and the hybrid hasn't tested any other charge. The valence-band top is the perfect cell's highest level, moved by r²SCAN's step from its k-point to the true top, and the gap of 1.3 eV is HSE06's by our DFT code. These values leave out spin–orbit coupling, which narrows the ground state's gap by 0.07 eV.", "As the Fermi level rises through the gap, the defect's charge goes from 0 to −1. (0/−1) isn't settled: at a charge of 0, the search for a trapped hole found only one that has at most a quarter of its orbital on any one atom, and whose depth this method can't give. It isn't known whether the defect can turn positive.", "Counting from the valence-band top, the study from r²SCAN+rVV10's energies, in the same gap, has (0/−1) not settled.", "At a charge of −1, it has 4 Te at 2.74 to 2.87 Å, where Al had 4 Te at 2.57 to 2.70 Å.", "These further numbers aren't settled. By HSE06's own states, at 0 and −1, (0/−1) lies 0.04 eV inside the valence band."], "on_the_method": {"known_error": "This sort of defect wasn't checked systematically, but donors' levels deeper than 0.1 eV were 0.3 eV from measured ones on average, and anion vacancies' 0.5 eV."}}, "run_times": {"this_property": ["Our DFT code, r²SCAN single point, 2 runs (6 atoms): 5 s (48 k-points) and 29 s (192 k-points) on 4 vCPUs.", "Our DFT code, r²SCAN single point with band energies (6 atoms, 135 k-points, bands at 164 k-points): 17 s on 16 vCPUs (Intel Xeon).", "Our DFT code, r²SCAN single point with band energies (6 atoms, 135 k-points, bands at 21 k-points): 22 s on 4 vCPUs (Intel Xeon Platinum 8488C).", "Our DFT code, HSE06 single point with band energies (6 atoms, 72 k-points, bands at 2 k-points): 77 s on 16 vCPUs (AMD EPYC).", "Our DFT code, HSE06 single point (6 atoms, 72 k-points): 59 s on 16 vCPUs (AMD EPYC).", "Our DFT code, r²SCAN single point with band energies (6 atoms, 135 k-points, bands at 4 k-points): 14 s on 4 vCPUs (AMD EPYC).", "Our DFT code, r²SCAN DFPT Γ-point phonons, permittivity and Born charges with their ground state (6 atoms, 135 k-points, further k-points of its own for the field's response): 66 s on 16 vCPUs (AMD EPYC).", "pydefect, finite-size charge corrections, 14 runs: 1 to 4 s each on 4 vCPUs (AMD EPYC), summing to 33 s.", "Its runs, timed or not, include those on the perfect crystal, and the semilocal search for the defect's structures."]}}